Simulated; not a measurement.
{"formula": "Cd3SnS2F6", "space_group": "C2/m", "property": "band gap", "method": {"name": "HSE06, without phonons or spin–orbit coupling, but for the values that name the coupling", "program": "dft", "known_error": "In our tests on 150 semiconductors to which it gave 1 to 4 eV, HSE06 missed the measured gap by 0.3 eV on average, and was up to about 1 eV too narrow in ionic ones."}, "notes": ["The change that spin–orbit coupling makes to the gap is from HSE06 made self-consistent with it.", "Coordinates of k are in the reciprocal axes of the conventional cell."], "values": {"band_gap_eV": 3.02, "gap_type": "direct", "valence_top_at": "Γ", "conduction_bottom_at": "Γ", "least_direct_gap_eV": 3.02, "band_gap_with_spin_orbit_eV": 3.02, "least_direct_gap_with_spin_orbit_eV": 3.02}, "structure": {"cell": {"a": 12.899, "b": 7.002, "c": 4.55, "beta": 93.32}, "sites": [["Cd", "2a", 0, 0, 0], ["Cd", "4f", 0.25, 0.25, 0.5], ["Sn", "2d", 0, 0.5, 0.5], ["S", "4i", 0.1848, 0, 0.1677], ["F", "4i", 0.371, 0, 0.7135], ["F", "8j", 0.0646, 0.2919, 0.7418]], "relaxed_in": "r²SCAN", "starting_structure": "a calculated one from the Alexandria database"}, "ground_state": {"method": "r²SCAN", "program": "dft", "energy_above_hull_meV_per_atom": 53, "band_gap_eV": 2.31, "band_gap_with_spin_orbit_eV": 2.32, "magnetic_order": "none"}, "notes_on_the_results": {"notes": ["The valence bands are as high at a point near k = (0.28, 0, −0.01), to within 0.01 eV."]}, "run_times": {"this_property": ["HSE06 single point with band energies, 2 runs (12 atoms): 7 s (30 k-points, bands at 1 k-point) and 14 s (48 k-points, bands at 4 k-points) on 16 vCPUs (AMD EPYC).", "HSE06+SOC single point with band energies (12 atoms, 30 k-points, bands at 1 k-point): 66 s on 16 vCPUs (AMD EPYC).", "Together these used 23 vCPU-minutes."]}}